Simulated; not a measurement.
{"formula": "Rb2KGdI6", "space_group": "C2", "property": "effective masses", "method": {"name": "r²SCAN+rVV10 without spin–orbit coupling or phonons, as the bare bands' conductivity masses, averaged over each edge's carriers at 300 K", "program": "The DFT code and BoltzTraP2 26.3.1"}, "notes": ["A carrier's mass is the harmonic mean over directions.", "The distance to the next band is the least at one k-point, among the states within 0.1 eV of the edge.", "A density-of-states mass is that of one band with both spins which would hold as many carriers.", "Spin–orbit coupling on its heavy atoms can change the masses markedly.", "The moments are held in their order, which a real crystal may have lost at 300 K. Another order, even of nearly the same energy, can halve or double a heavy mass.", "Values are capped at 50 mₑ. A heavier mass is only rough, and the interpolation's noise can make it far too light.", "Coordinates of k are in the reciprocal axes of the conventional cell.", "The remaining notes are on the crystal's structure and ground state.", "The gap of a halide in r²SCAN+rVV10 is typically 25 to 35% too narrow, by our tests.", "With spin–orbit coupling a gap in r²SCAN+rVV10 is usually too narrow, so it needn't be nearer the real one than the gap without.", "r²SCAN+rVV10 can choose the wrong magnetic order, or give one to a crystal that really has none."], "caution": "Some of these results are doubtful; see the notes after them.", "structure": {"cell": {"a": 8.869, "b": 14.78, "c": 8.007, "beta": 112.22}, "sites": [["Rb", "2a", 0, 0, 0], ["Rb", "2a", 0, 0.3247, 0], ["K", "2b", 0, 0.8459, 0.5], ["Gd", "2a", 0, 0.6588, 0], ["I", "4c", 0.1962, 0.6604, 0.7573], ["I", "4c", 0.2268, 0.8048, 0.2409], ["I", "4c", 0.2294, 0.5154, 0.2475]], "relaxed_in": "r²SCAN+rVV10", "starting_structure": "a calculated one, made by putting other elements into a structure from the Materials Project or the Crystallography Open Database and relaxing it with the learned potential PET-OMat"}, "values": {"electron_mass_mₑ": "over 50", "electron_masses_by_direction_mₑ": {"at 11° from [101]": "over 50", "along b": "over 50", "at 5° from [10−1]": "over 50"}, "electron_density_of_states_mass_mₑ": 25, "effective_density_of_conduction_states_at_300_K_per_cm3": 3.2e+21, "conduction_bottom_at": "zone-boundary point k = (0.5, 0.5, −0.5)", "distance_to_the_next_conduction_band_of_its_spin_eV": 0.04, "distance_to_the_conduction_bottom_of_the_other_spin_eV": 0.89, "hole_mass_mₑ": 1.9, "hole_masses_by_direction_mₑ": {"at 8° from the normal to the ab plane": 0.88, "at 8° from a": 4.2, "along b": 4.9}, "hole_density_of_states_mass_mₑ": 1.5, "effective_density_of_valence_states_at_300_K_per_cm3": 4.8e+19, "valence_top_at": "Γ", "distance_to_the_next_valence_band_of_its_spin_eV": 0.1, "distance_to_the_valence_top_of_the_other_spin_eV": 0.07}, "ground_state": {"method": "r²SCAN+rVV10", "program": "dft", "energy_above_hull_meV_per_atom": 57, "magnetic_order": "ferromagnetic", "kind_of_order_is_decided_in_this_method": false}, "notes_on_the_results": {"notes": ["Electrons, whose edge lies at the zone-boundary point k = (0.5, 0.5, −0.5): 2500 mₑ at 11° from [101], 3500 along b and 4200 at 5° from [10−1], with a harmonic mean of 3300. Their density-of-states mass, that of one band with both spins which would hold as many carriers as all their valleys do, is 25.4 mₑ. At the edge's own wavevector, the next band of its spin lies 0.05 eV higher. Among the states within 0.1 eV of the edge, that vertical distance falls to about 0.04 eV. The other spin's edge lies about 0.89 eV higher.", "HSE06 puts the conduction bottom at zone-boundary point k = (0, 1, 0), so the electrons' masses may differ from these.", "The conduction bottom is probably gadolinium's empty 4f level, as it chiefly was in 161 of the 162 similar crystals with such heavy electrons whose edges we analysed. The electrons' masses then depend strongly on where that level falls, and in one repeat a second code's was nearly three times as heavy.", "The remaining notes are on the crystal's structure and ground state.", "The magnetic order is undecided, since the lowest states are too close to rank with confidence. The spins lie 8.0 Å or more apart and hardly couple, so they would be paramagnetic at all but the lowest temperatures."], "on_the_method": {"known_error": "We have no test on magnets or on bands as narrow as its electrons', whose masses depend strongly on the functional, and whose real carriers often hop as small polarons."}}, "run_times": {"this_property": ["r²SCAN+rVV10 single point with band energies, 5 runs (10 atoms, 100 k-points, spin-polarised): from 60 s (bands at 39 k-points) to 3.8 min (bands at 320 k-points) on 16 vCPUs (Intel Xeon), summing to 11 min.", "BoltzTraP2, band interpolation and Boltzmann transport (10 atoms, 19 bands, 490 irreducible k-points): 7 s on 4 vCPUs (AMD EPYC).", "Together these used 2.9 vCPU-hours."]}}